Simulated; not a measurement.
{"material": "amorphous SiO₂/largely crystalline HfO₂ with an oxide layer of 75% Ta and 25% Sn", "family": "dipole layers between amorphous silica and largely crystalline hafnia", "design": {"dopant": "Ta", "codopant": "Sn", "share": 25}, "added_cations_1e14_per_cm2": {"Sn": 1.81, "Ta": 5.44}, "method": "Learned potentials made this structure. NEP89 quenched the two films, and PET-MAD relaxed them, and then, with every mass set to 25 u, melted the middle of the stack at 5000 K, held it at 3200 K for 4.5 ps, cooled it to 1400 K in 9 ps and then to 100 K, and relaxed it. r²SCAN at 500 eV (PAW, Γ point, dipole correction) then relaxed it for up to 12 steps, towards 0.12 eV/Å. Atoms tagged 0 stayed where the potentials put them, and those tagged 2 moved as one body. The undoped stacks' and crystalline oxides' values were calculated beforehand in the DFT code, with the same PAW files. A threshold shift is the vacuum step of a blank, which is the same stack with a layer of HfO₂, less this stack's.", "check_against_measurements": "This method missed its check: for six elements, differences between mean shifts were 0.32 V off, where 0.25 was allowed and predicting no change gives 0.44. That supports a large change's direction, and not its size. The other quantities are unchecked. No measured shift was compared for Sn.", "limits": "There is no silicon channel, gate metal or fixed charge, and the layer was put at the interface by hand. The potentials have no explicit long-range electrostatics. PET-MAD's energies favour large dipoles more than r²SCAN's do, so it probably exaggerates differences between layers. The slab's free faces can set its gap. The melt's height is fixed by an assumed volume for each oxide, which the added thickness mostly repeats.", "note": "This is one small glass. Its step scatters from glass to glass by 0.6 to 1.2 V, depending on the layer, so only the mean of many is a prediction. A state's shares are as the DFT code divides it among the atoms, and another division would give other shares.", "zero_of_the_shifts": "The blank only adds HfO₂ to HfO₂, which should shift nothing, yet its vacuum step lies 0.26 ± 0.05 V from that of the stack with no layer, for an unknown cause. So the zero of these shifts is unsure by about that much, and those from the blank were mostly more negative than the measured ones. This layer's mean shift is negative from the blank and positive from the stack with no layer, so the calculation doesn't show which way it moves a threshold.", "threshold_shift_of_all_cells_V": {"mean": -0.155, "standard_error": 0.073, "cells": 118, "mean_from_the_stack_with_no_layer": 0.145}, "r2SCAN": {"vacuum_step_hafnia_less_silica_eV": -1.16, "slab_gap_eV": 3.698, "highest_filled_state_shares": {"Si": 0.0, "O": 0.94, "Hf": 0.06, "Ta": 0.0, "Sn": 0.0}, "lowest_empty_state_shares": {"Si": 0.04, "O": 0.53, "Hf": 0.03, "Ta": 0.11, "Sn": 0.29}, "threshold_shift_V": -0.38, "largest_force_left_eV_per_angstrom": 0.069, "dopants": {"Sn": {"effective_coordination_number": 4.32, "oxygen_bond_angstrom": 1.968, "share_of_its_oxygens_on_Si": 0.67, "share_of_its_oxygens_on_Hf": 0.11}, "Ta": {"effective_coordination_number": 4.66, "oxygen_bond_angstrom": 1.912, "share_of_its_oxygens_on_Si": 0.33, "share_of_its_oxygens_on_Hf": 0.63}}, "Si_O_Si_bridges": 37, "oxygens_on_one_Si": 22, "O_O_bonds": 0}, "structure_from_the_learned_potentials": {"cell_angstrom": [10.5, 10.5, 30.0], "elements": "Si O Si O O O O Si Si Si O Si Si O O O O O Si O O O Si Si O O Si O O Si Si O Si O O O O O Si O O Si O O O O O Si Si O O O O Si Si O O O O O O Si Si O O O O Si O Si O O O Hf Hf O Hf Hf O Hf Hf O O O O O O O O O Hf Hf Hf O O O O O O O Hf Hf Hf Hf O O O O Hf O O O Hf O O Hf O O O O O Hf O O O O O Hf O O O O Hf O Hf Hf Hf Hf O O O O O Hf O O O O Ta O Sn O O Ta O O Sn Ta O O Ta O O O O O O Ta Ta O O", "tags": "111110010000110110011101010101100001001110000101001011000001110010111011222111211211211111222111121211121212111112122212112122121112111112111221111111111111111111111111111", "positions_angstrom": [[7.65, 5.644, 9.712], [8.156, 2.505, 14.52], [1.675, 4.173, 10.525], [2.834, 1.467, 12.625], [6.977, 0.471, 9.459], [4.228, 0.771, 6.023], [3.615, 0.023, 8.378], [10.427, 6.609, 10.132], [8.544, 1.323, 6.139], [1.654, 8.799, 6.643], [7.317, 7.693, 6.12], [6.32, 3.353, 6.175], [5.899, 5.362, 16.614], [7.75, 4.064, 9.302], [10.498, 6.438, 8.564], [5.119, 5.61, 12.847], [0.928, 5.575, 10.885], [3.289, 8.769, 6.474], [4.272, 9.977, 6.993], [6.495, 5.755, 10.858], [7.849, 4.157, 12.612], [9.591, 9.993, 12.899], [1.027, 1.058, 5.854], [6.234, 3.454, 9.075], [3.034, 5.487, 8.04], [6.2, 8.697, 10.512], [7.544, 6.204, 6.763], [8.904, 6.256, 10.495], [8.376, 9.32, 8.003], [3.071, 0.38, 11.422], [5.598, 0.274, 16.972], [3.107, 3.1, 7.149], [0.102, 6.146, 6.984], [7.594, 2.522, 5.59], [7.888, 10.376, 5.723], [5.597, 1.506, 15.97], [9.104, 5.886, 6.456], [1.35, 9.315, 8.185], [8.921, 3.086, 13.245], [9.397, 0.126, 10.278], [0.395, 8.053, 10.638], [2.081, 4.222, 7.684], [1.308, 1.248, 7.46], [0.946, 4.78, 6.677], [2.177, 1.953, 5.076], [0.95, 1.35, 14.587], [8.712, 1.345, 7.783], [6.176, 10.295, 10.725], [7.343, 9.203, 6.723], [6.665, 4.953, 6.182], [7.214, 0.178, 11.957], [1.139, 9.95, 5.596], [4.657, 0.339, 11.019], [3.935, 5.448, 9.378], [8.544, 0.18, 8.907], [5.803, 9.532, 7.115], [6.145, 2.661, 7.654], [0.892, 7.412, 6.335], [7.179, 6.339, 8.342], [5.833, 2.987, 10.595], [1.309, 3.705, 9.022], [8.811, 0.417, 11.807], [2.012, 0.276, 8.571], [4.918, 3.121, 5.338], [3.282, 4.451, 10.525], [10.025, 1.533, 5.494], [2.046, 0.708, 10.146], [9.325, 8.766, 13.961], [5.24, 4.705, 8.825], [3.613, 2.255, 5.849], [4.001, 6.9, 10.058], [7.779, 8.395, 14.026], [2.086, 9.536, 23.075], [9.092, 7.864, 24.205], [0.353, 5.428, 22.597], [2.632, 9.617, 19.816], [9.153, 2.427, 21.909], [0.457, 0.237, 19.713], [9.101, 4.438, 23.102], [4.658, 3.091, 15.296], [5.541, 6.671, 20.029], [7.343, 6.62, 24.333], [1.58, 4.281, 18.4], [7.456, 0.867, 21.79], [5.59, 1.472, 23.779], [7.545, 6.219, 20.582], [10.354, 9.584, 18.067], [9.218, 1.358, 16.624], [0.382, 6.107, 20.531], [0.267, 8.819, 20.611], [3.833, 0.137, 23.612], [7.334, 0.136, 23.624], [5.589, 7.873, 24.199], [1.972, 7.486, 18.298], [3.638, 6.506, 20.684], [9.835, 9.124, 15.49], [3.756, 3.484, 21.679], [3.844, 9.059, 24.915], [9.114, 1.132, 19.916], [9.093, 1.468, 23.795], [3.566, 8.595, 17.299], [0.352, 0.333, 16.198], [4.034, 0.688, 19.819], [3.853, 5.431, 22.595], [4.809, 7.655, 18.464], [2.092, 1.472, 23.777], [5.442, 4.763, 20.5], [2.081, 6.966, 22.398], [5.965, 8.106, 14.731], [3.878, 1.036, 21.81], [7.987, 9.001, 20.035], [7.19, 2.728, 17.901], [2.048, 2.528, 22.028], [5.603, 4.445, 23.092], [2.492, 6.7, 13.222], [0.332, 0.134, 23.622], [5.583, 6.965, 22.393], [3.842, 6.618, 24.336], [9.648, 6.861, 18.359], [0.338, 9.054, 24.924], [5.979, 1.956, 20.126], [6.911, 3.808, 19.52], [7.332, 9.057, 24.924], [5.542, 9.917, 20.225], [2.102, 4.442, 23.094], [0.343, 6.614, 24.342], [7.378, 3.45, 21.638], [7.358, 5.429, 22.595], [1.31, 6.357, 15.847], [4.17, 0.047, 17.786], [2.753, 4.04, 14.206], [5.591, 9.537, 23.063], [0.392, 7.952, 17.063], [0.361, 0.938, 21.778], [10.235, 4.942, 18.701], [9.198, 7.505, 20.382], [5.516, 2.621, 22.1], [2.088, 7.868, 24.204], [6.242, 5.356, 18.195], [8.935, 3.959, 19.704], [0.347, 3.501, 21.564], [9.095, 6.961, 22.397], [9.086, 9.532, 23.078], [2.04, 7.731, 20.355], [9.436, 4.263, 16.934], [4.304, 5.027, 16.131], [5.001, 8.349, 13.087], [5.262, 2.935, 13.408], [8.258, 2.921, 16.407], [6.849, 0.187, 17.975], [5.27, 7.271, 11.509], [6.483, 4.027, 15.85], [2.033, 1.736, 20.006], [6.02, 4.087, 12.182], [1.117, 1.229, 17.854], [5.438, 9.421, 16.093], [1.365, 8.034, 12.318], [2.4, 2.652, 18.041], [6.503, 6.613, 15.867], [10.346, 7.614, 13.475], [7.23, 0.2, 19.871], [9.178, 1.949, 12.123], [3.852, 7.478, 15.564], [10.374, 3.658, 13.687], [4.083, 2.5, 18.719], [2.641, 9.435, 12.024], [1.827, 9.299, 16.36], [2.817, 6.009, 14.912], [1.584, 2.716, 13.447], [2.948, 2.536, 16.26], [1.241, 3.107, 11.607]]}, "structure_after_r2SCAN": {"cell_angstrom": [10.5, 10.5, 30.0], "elements": "Si O Si O O O O Si Si Si O Si Si O O O O O Si O O O Si Si O O Si O O Si Si O Si O O O O O Si O O Si O O O O O Si Si O O O O Si Si O O O O O O Si Si O O O O Si O Si O O O Hf Hf O Hf Hf O Hf Hf O O O O O O O O O Hf Hf Hf O O O O O O O Hf Hf Hf Hf O O O O Hf O O O Hf O O Hf O O O O O Hf O O O O O Hf O O O O Hf O Hf Hf Hf Hf O O O O O Hf O O O O Ta O Sn O O Ta O O Sn Ta O O Ta O O O O O O Ta Ta O O", "tags": "111110010000110110011101010101100001001110000101001011000001110010111011222111211211211111222111121211121212111112122212112122121112111112111221111111111111111111111111111", "positions_angstrom": [[7.655, 5.644, 9.711], [8.275, 2.345, 14.529], [1.684, 4.121, 10.532], [2.885, 1.348, 12.61], [6.993, 0.462, 9.472], [4.228, 0.771, 6.023], [3.615, 0.023, 8.378], [10.44, 6.582, 10.134], [8.544, 1.323, 6.139], [1.654, 8.799, 6.643], [7.317, 7.693, 6.12], [6.32, 3.353, 6.175], [6.077, 5.128, 16.635], [7.765, 4.07, 9.286], [10.498, 6.438, 8.564], [5.226, 5.563, 12.946], [0.924, 5.525, 10.891], [3.289, 8.769, 6.474], [4.272, 9.977, 6.993], [6.52, 5.721, 10.886], [7.93, 4.055, 12.642], [9.671, 9.891, 12.898], [1.027, 1.058, 5.854], [6.248, 3.451, 9.081], [3.034, 5.487, 8.04], [6.217, 8.641, 10.476], [7.544, 6.204, 6.763], [8.908, 6.264, 10.493], [8.376, 9.32, 8.003], [3.129, 0.288, 11.392], [5.844, 0.02, 16.991], [3.107, 3.1, 7.149], [0.102, 6.146, 6.984], [7.594, 2.522, 5.59], [7.888, 10.376, 5.723], [5.802, 1.246, 15.979], [9.104, 5.886, 6.456], [1.35, 9.315, 8.185], [9.008, 2.97, 13.257], [9.422, 0.064, 10.258], [0.46, 8.007, 10.64], [2.081, 4.222, 7.684], [1.308, 1.248, 7.46], [0.946, 4.78, 6.677], [2.177, 1.953, 5.076], [1.074, 1.228, 14.595], [8.712, 1.345, 7.783], [6.225, 10.235, 10.727], [7.343, 9.203, 6.723], [6.665, 4.953, 6.182], [7.283, 0.068, 11.954], [1.139, 9.95, 5.596], [4.715, 0.298, 11.006], [3.932, 5.429, 9.384], [8.544, 0.18, 8.907], [5.803, 9.532, 7.115], [6.145, 2.661, 7.654], [0.892, 7.412, 6.335], [7.179, 6.339, 8.342], [5.885, 2.974, 10.607], [1.312, 3.69, 9.018], [8.881, 0.311, 11.81], [2.012, 0.276, 8.571], [4.918, 3.121, 5.338], [3.286, 4.419, 10.515], [10.025, 1.533, 5.494], [2.067, 0.655, 10.158], [9.512, 8.647, 13.963], [5.248, 4.702, 8.839], [3.613, 2.255, 5.849], [3.99, 6.862, 10.112], [7.986, 8.21, 14.087], [2.343, 9.299, 23.102], [9.349, 7.627, 24.232], [0.61, 5.191, 22.623], [2.849, 9.413, 19.884], [9.411, 2.188, 21.949], [0.722, 0.004, 19.752], [9.358, 4.201, 23.129], [4.844, 2.841, 15.346], [5.765, 6.422, 20.032], [7.6, 6.382, 24.36], [1.856, 4.092, 18.438], [7.696, 0.643, 21.824], [5.847, 1.235, 23.806], [7.78, 6.009, 20.598], [10.586, 9.386, 18.087], [9.418, 1.117, 16.596], [0.643, 5.884, 20.541], [0.508, 8.582, 20.636], [4.09, -0.1, 23.639], [7.591, -0.101, 23.65], [5.846, 7.636, 24.225], [2.191, 7.307, 18.303], [3.879, 6.269, 20.704], [10.091, 8.979, 15.472], [4.016, 3.248, 21.72], [4.102, 8.822, 24.942], [9.37, 0.935, 19.971], [9.35, 1.231, 23.822], [3.801, 8.36, 17.276], [0.609, 0.166, 16.212], [4.289, 0.444, 19.848], [4.11, 5.194, 22.622], [4.995, 7.436, 18.495], [2.348, 1.235, 23.804], [5.704, 4.53, 20.566], [2.338, 6.728, 22.425], [6.17, 7.86, 14.736], [4.132, 0.805, 21.836], [8.269, 8.796, 20.052], [7.459, 2.497, 17.945], [2.31, 2.296, 22.069], [5.86, 4.208, 23.119], [2.681, 6.565, 13.168], [0.589, -0.103, 23.649], [5.84, 6.728, 22.419], [4.099, 6.38, 24.362], [9.892, 6.644, 18.365], [0.595, 8.817, 24.95], [6.242, 1.745, 20.155], [7.166, 3.59, 19.551], [7.589, 8.82, 24.95], [5.811, 9.707, 20.269], [2.359, 4.205, 23.12], [0.6, 6.376, 24.369], [7.647, 3.225, 21.655], [7.614, 5.192, 22.622], [1.557, 6.194, 15.818], [4.424, -0.213, 17.817], [2.87, 3.877, 14.225], [5.848, 9.3, 23.09], [0.611, 7.779, 17.081], [0.629, 0.702, 21.807], [10.492, 4.732, 18.683], [9.439, 7.266, 20.399], [5.782, 2.386, 22.13], [2.346, 7.631, 24.23], [6.406, 5.124, 18.225], [9.194, 3.791, 19.702], [0.602, 3.266, 21.604], [9.352, 6.724, 22.424], [9.343, 9.295, 23.104], [2.277, 7.493, 20.374], [9.704, 4.009, 16.923], [4.488, 4.812, 16.123], [5.2, 8.306, 13.117], [5.372, 2.843, 13.424], [8.483, 2.695, 16.426], [7.09, -0.043, 18.0], [5.302, 7.24, 11.527], [6.645, 3.758, 15.936], [2.289, 1.525, 20.03], [6.1, 4.032, 12.222], [1.309, 1.052, 17.899], [5.714, 9.152, 16.133], [1.528, 7.864, 12.255], [2.634, 2.44, 18.105], [6.718, 6.346, 15.861], [10.521, 7.502, 13.435], [7.502, -0.009, 19.891], [9.249, 1.848, 12.118], [4.097, 7.27, 15.532], [10.457, 3.542, 13.7], [4.335, 2.252, 18.734], [2.771, 9.304, 11.96], [2.069, 9.128, 16.387], [3.037, 5.829, 14.854], [1.669, 2.605, 13.451], [3.138, 2.301, 16.297], [1.307, 3.042, 11.612]]}, "run_times": ["melt and quench of 2 cells with the learned potential PET-MAD, 64 runs (171 atoms): 2,475 to 5,397 s each on 4 vCPUs (AMD EPYC, Intel Xeon).", "r²SCAN relaxation, 128 runs (171 atoms): 139 to 2,448 s each on 16 vCPUs (AMD EPYC, Intel Xeon).", "HSE06 single point, 4 runs (171 atoms): 484 to 1,053 s each on 16 vCPUs (AMD EPYC, Intel Xeon)."]}